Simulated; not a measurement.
{"formula": "CaHf3N4", "space_group": "P6_3/mmc", "property": "electric field gradients and quadrupole couplings", "method": {"name": "r²SCAN", "program": "dft", "known_error": "In our tests on 74 crystals, 83 quadrupole couplings of various elements lay typically 10% from the measured ones, and within 25% four times in five, though small ones can be far off."}, "notes": ["The gradients are for atoms at rest. Vzz is the tensor's principal value of largest size. A coupling is the size of eQVzz/h, for the isotope's tabulated quadrupole moment Q (Stone, IAEA, INDC(NDS)-0833, 2021). A site's number counts its element's sites in the structure's order.", "Spin–orbit coupling is left out, which can move the gradients at and beside Hf. In our tests it moved some heavy elements' by next to nothing, and Bi's in Bi₂Se₃ by over half."], "caution": "Some of these results are doubtful; see the notes after them.", "structure": {"cell": {"a": 3.228, "c": 21.707}, "sites": [["Ca", "2c", "1/3", "2/3", 0.25], ["Hf", "2a", 0, 0, 0], ["Hf", "4f", "1/3", "2/3", 0.6215], ["N", "4e", 0, 0, 0.175], ["N", "4f", "1/3", "2/3", 0.0603]], "relaxed_in": "r²SCAN", "starting_structure": "a calculated one from the Alexandria database"}, "values": {"sites": {"Ca": {"Vzz_1e21_V_per_m2": -3.76, "asymmetry": 0.0, "isotope": "43Ca", "quadrupole_coupling_size_MHz": 3.71, "highest_NQR_line_MHz": 0.794}, "Hf1": {"Vzz_1e21_V_per_m2": null}, "Hf2": {"Vzz_1e21_V_per_m2": 4.53, "asymmetry": 0.0, "isotope": "177Hf", "quadrupole_coupling_size_MHz": 369, "highest_NQR_line_MHz": 79.1}, "N1": {"Vzz_1e21_V_per_m2": 0.29, "asymmetry": 0.0, "Vzz_axis": "along c", "isotope": "14N", "quadrupole_coupling_size_MHz": 0.141, "highest_NQR_line_MHz": 0.106}, "N2": {"Vzz_1e21_V_per_m2": -0.39, "asymmetry": 0.0, "Vzz_axis": "along c", "isotope": "14N", "quadrupole_coupling_size_MHz": 0.193, "highest_NQR_line_MHz": 0.144}}}, "ground_state": {"method": "r²SCAN", "program": "dft", "energy_above_hull_meV_per_atom": 25, "magnetic_order": "none"}, "notes_on_the_results": {"notes": ["In 10²¹ V/m², Vzz comes out as −0.62 (asymmetry 0.00) at Hf1. That isn't given as a value, since it changes much with the k-points.", "At N2, a coarser mesh of k-points changes the gradient by 9%.", "By Löwdin's projections, N1's p orbital along the axis of Vzz holds 1.42 electrons, and the two across it 1.43 each on average; N2's p orbital along the axis of Vzz holds 1.43 electrons, and the two across it 1.42 each on average. These counts move charge from anions to cations, so they compare only between sites with like neighbours, and to about 0.03 electron. In our tests an imbalance of under 0.2 electron followed the gradient poorly.", "At Ca and Hf2, a coarser mesh of k-points may change the gradient by up to a quarter, or by 0.04 × 10²¹ V/m² where it is small."]}, "run_times": {"this_property": ["r²SCAN single point with electric field gradients (16 atoms, 1,200 k-points): 11 s on 16 vCPUs (AMD EPYC).", "r²SCAN single point with electric field gradients (16 atoms, 675 k-points): 25 s on 4 vCPUs (AMD EPYC).", "r²SCAN single point (16 atoms, 675 k-points): 41 s on 4 vCPUs (AMD EPYC).", "Together these used 7.3 vCPU-minutes."]}}